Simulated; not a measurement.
{"material": "amorphous HfTiO₄ on GaN", "family": "amorphous insulators on GaN and silicon carbide", "design": {"channel": "GaN", "host": "Ti", "guest": "Hf", "share": 0.5, "nitrogen": 0}, "what": "one cell of amorphous HfTiO₄", "formula": "Hf17Ti17O68", "method": "Quenched from the melt with the learned potential PET-MAD, which also gave the vibrations, and relaxed with its cell in r²SCAN (our DFT code). The gap with vibrations is from one snapshot, so its difference from the gap at rest is noisy. A gap is at Γ. It passes over one filled level for every 20 anions, and up to as many empty ones that are spread over fewer than ten atoms. The optical permittivity is from r²SCAN in VASP.", "check_against_measurements": {"summary": "Barriers for holes were compared with 18 photoemission values from three groups, mostly of simple oxides on GaN. A change of insulator within one group's values was 0.63 eV off, against 1.03 eV for predicting no change, but among the metal oxides alone it was hardly better than predicting no change. Barriers for electrons failed the same check (1.6 eV off, no better than no change), and oxynitrides, the interface's own dipole and the other properties are unchecked.", "properties": {"barrier for holes": {"bar": "missed, with an error in a change of 0.63 eV, where 0.5 was allowed and predicting no change gives 1.03", "least_change_taken_as_resolved": "0.65 eV"}}, "failed": {"barrier for electrons": "an error in a change of 1.63 eV, against a bar of 0.50 and 1.60 for predicting no change"}}, "known_limit": "Against 12 measured cases on GaN and SiC, ten of this method's conduction edges were within about 0.8 eV, as often high as low. MgO's was about 3 eV too low, and that of an oxide of Al and Ti 1.5 eV too high. So a change in the barrier for electrons between insulators was no better than predicting none.", "caveats": ["By our own rule, a cell is partly crystallised if its cations' strongest Bragg peak is over half a perfect crystal's. Glassy ones have 0.15 to 0.4 of it, and some lie between.", "The hybrid's gaps of these glasses can miss those of real films by about 2 eV either way. Silica's is 9.9 eV against a measured 8.9 (Afanas'ev and Stesmans, 2000), and MgO's barriers on GaN are 2.3 eV for holes and 0.1 for electrons, against a measured 1.2 and 2.8 (Supardan and colleagues, 2019)."], "quench_ps": 13.8, "partly_crystallised": false, "density_g_cm3": 6.104, "optical_permittivity_zz": 4.326, "gap_ev": {"r2scan": 3.407, "hse06": 4.622, "dielectric_dependent_pbe0": 5.206, "dielectric_dependent_pbe0_with_vibrations": 5.107}, "cations": {"Hf": {"anions_around": 6.412, "median_bond_angstrom": 2.108}, "Ti": {"anions_around": 5.471, "median_bond_angstrom": 1.937}}, "largest_force_left_ev_angstrom": 0.071, "structure_from_learned_potential": {"lattice_angstrom": [[11.059, 0.0, 0.0], [0.0, 11.059, 0.0], [0.0, 0.0, 11.059]], "sites_fractional": [["Hf", 0.0498, 0.4569, 0.4066], ["Hf", 0.6937, 0.9983, 0.9013], ["O", 0.4186, 0.5288, 0.5036], ["O", 0.248, 0.6749, 0.6618], ["Ti", 0.8608, 0.1281, 0.712], ["O", 0.9687, 0.8068, 0.3117], ["O", 0.4397, 0.594, 0.7939], ["Ti", 0.1863, 0.4643, 0.1951], ["O", 0.6036, 0.316, 0.1061], ["O", 0.6164, 0.8691, 0.0325], ["Hf", 0.3964, 0.3745, 0.4024], ["O", 0.8802, 0.0748, 0.8774], ["O", 0.333, 0.0603, 0.148], ["Ti", 0.8961, 0.4224, 0.6194], ["Ti", 0.9725, 0.8454, 0.6168], ["Hf", 0.7675, 0.2335, 0.1467], ["O", 0.8505, 0.7758, 0.5435], ["O", 0.2105, 0.6907, 0.9124], ["O", 0.289, 0.9883, 0.6152], ["O", 0.7968, 0.5574, 0.261], ["Hf", 0.5254, 0.7458, 0.3908], ["O", 0.4959, 0.7507, 0.5852], ["O", 0.999, 0.0702, 0.3827], ["O", 0.9545, 0.0056, 0.6514], ["O", 0.0514, 0.7541, 0.73], ["O", 0.5498, 0.4445, 0.3142], ["O", 0.1527, 0.1745, 0.6017], ["O", 0.2135, 0.3881, 0.3571], ["Hf", 0.2414, 0.9257, 0.0702], ["O", 0.3382, 0.3245, 0.5672], ["Ti", 0.1015, 0.5828, 0.6608], ["Ti", 0.4027, 0.6233, 0.6341], ["O", 0.0921, 0.2095, 0.8987], ["Ti", 0.3346, 0.1718, 0.6054], ["Ti", 0.7779, 0.7543, 0.0026], ["O", 0.3935, 0.3145, 0.2084], ["O", 0.3042, 0.225, 0.7744], ["O", 0.4771, 0.8649, 0.2374], ["O", 0.5346, 0.6488, 0.2208], ["Ti", 0.2037, 0.8062, 0.8048], ["Ti", 0.6224, 0.2384, 0.6191], ["O", 0.0132, 0.4076, 0.2253], ["O", 0.7011, 0.1236, 0.7585], ["O", 0.6724, 0.0878, 0.0697], ["Ti", 0.8972, 0.5055, 0.139], ["O", 0.8962, 0.6434, 0.0466], ["O", 0.0988, 0.8613, 0.509], ["O", 0.9366, 0.2776, 0.7183], ["O", 0.4106, 0.3823, 0.9654], ["O", 0.7753, 0.1506, 0.5513], ["Hf", 0.4576, 0.9254, 0.6476], ["O", 0.2197, 0.7774, 0.1728], ["Hf", 0.1566, 0.0329, 0.4787], ["Ti", 0.646, 0.9382, 0.1897], ["O", 0.0671, 0.9785, 0.1037], ["O", 0.1679, 0.942, 0.8991], ["Ti", 0.3883, 0.7161, 0.1665], ["O", 0.8068, 0.8818, 0.1364], ["O", 0.1747, 0.4604, 0.034], ["Hf", 0.937, 0.9693, 0.2299], ["O", 0.4309, 0.6128, 0.0233], ["O", 0.7332, 0.386, 0.596], ["O", 0.5557, 0.3227, 0.7441], ["O", 0.953, 0.2999, 0.4615], ["O", 0.4858, 0.1374, 0.9367], ["O", 0.3342, 0.54, 0.2062], ["O", 0.6606, 0.6259, 0.4453], ["Hf", 0.5038, 0.7525, 0.9021], ["Ti", 0.8595, 0.1777, 0.4115], ["Hf", 0.6978, 0.4446, 0.4178], ["O", 0.7904, 0.0742, 0.2791], ["O", 0.9377, 0.5458, 0.7115], ["O", 0.826, 0.3845, 0.0643], ["O", 0.3258, 0.1309, 0.4263], ["O", 0.3689, 0.831, 0.7814], ["O", 0.1934, 0.466, 0.7748], ["O", 0.0796, 0.4206, 0.5928], ["O", 0.4785, 0.9297, 0.4561], ["O", 0.578, 0.9024, 0.7951], ["O", 0.8771, 0.519, 0.4677], ["Hf", 0.4966, 0.4683, 0.1423], ["Hf", 0.1638, 0.7525, 0.3559], ["Hf", 0.2936, 0.5279, 0.9161], ["Ti", 0.0138, 0.0918, 0.9735], ["O", 0.6891, 0.8306, 0.3282], ["O", 0.9272, 0.1495, 0.101], ["O", 0.5418, 0.0785, 0.2585], ["O", 0.3427, 0.7193, 0.3618], ["O", 0.7706, 0.3001, 0.3185], ["O", 0.2329, 0.9389, 0.3391], ["Hf", 0.8174, 0.7066, 0.3797], ["Hf", 0.1301, 0.2932, 0.7387], ["O", 0.1082, 0.5943, 0.2727], ["O", 0.561, 0.2956, 0.479], ["Hf", 0.4774, 0.1768, 0.1185], ["O", 0.6599, 0.6648, 0.9349], ["Ti", 0.3985, 0.0046, 0.3303], ["Ti", 0.4461, 0.2681, 0.8511], ["O", 0.8105, 0.8592, 0.8848], ["O", 0.3891, 0.8285, 0.0252], ["O", 0.4942, 0.1116, 0.6365], ["O", 0.0963, 0.6223, 0.4953]]}, "structure_after_r2scan": {"lattice_angstrom": [[11.02, 0.366, 0.099], [0.366, 10.864, -0.218], [0.099, -0.218, 11.234]], "sites_fractional": [["Hf", 0.0232, 0.4699, 0.4211], ["Hf", 0.661, 0.9994, 0.894], ["O", 0.4857, 0.5004, 0.5225], ["O", 0.2491, 0.6083, 0.6503], ["Ti", 0.879, 0.105, 0.7012], ["O", 0.976, 0.8223, 0.2992], ["O", 0.4859, 0.5941, 0.767], ["Ti", 0.2036, 0.4417, 0.2336], ["O", 0.5977, 0.3214, 0.0985], ["O", 0.614, 0.866, 0.0313], ["Hf", 0.405, 0.3523, 0.4181], ["O", 0.9387, 0.0468, 0.8394], ["O", 0.3277, 0.0851, 0.141], ["Ti", 0.8799, 0.4229, 0.6434], ["Ti", 0.9935, 0.8036, 0.5848], ["Hf", 0.7614, 0.2464, 0.1561], ["O", 0.8444, 0.7986, 0.5239], ["O", 0.205, 0.692, 0.9138], ["O", 0.2877, 0.9927, 0.5978], ["O", 0.9005, 0.5669, 0.2945], ["Hf", 0.5233, 0.7522, 0.3715], ["O", 0.4845, 0.7449, 0.5569], ["O", 0.9936, 0.0738, 0.3721], ["O", 0.986, 0.9904, 0.61], ["O", 0.0561, 0.7619, 0.7338], ["O", 0.5392, 0.4354, 0.3173], ["O", 0.1536, 0.1845, 0.5932], ["O", 0.2272, 0.4142, 0.3954], ["Hf", 0.251, 0.9472, 0.0648], ["O", 0.3432, 0.3345, 0.5899], ["Ti", 0.0914, 0.5733, 0.6909], ["Ti", 0.4134, 0.6122, 0.6297], ["O", 0.0867, 0.2275, 0.9127], ["Ti", 0.3332, 0.1743, 0.5985], ["Ti", 0.7797, 0.7605, 0.9973], ["O", 0.3705, 0.3309, 0.2139], ["O", 0.2919, 0.2085, 0.7727], ["O", 0.4655, 0.873, 0.2232], ["O", 0.5344, 0.644, 0.2032], ["Ti", 0.1973, 0.812, 0.8124], ["Ti", 0.6279, 0.2246, 0.6286], ["O", 0.0519, 0.3827, 0.2513], ["O", 0.7177, 0.1077, 0.7626], ["O", 0.6609, 0.0914, 0.0667], ["Ti", 0.9489, 0.5062, 0.1369], ["O", 0.8936, 0.645, 0.0608], ["O", 0.1277, 0.8398, 0.4934], ["O", 0.9353, 0.2612, 0.7169], ["O", 0.3799, 0.3637, 0.9738], ["O", 0.7817, 0.1407, 0.5525], ["Hf", 0.4494, 0.9165, 0.6359], ["O", 0.2252, 0.7968, 0.1584], ["Hf", 0.1291, 0.0295, 0.4936], ["Ti", 0.6409, 0.9456, 0.1771], ["O", 0.0762, 0.9972, 0.1048], ["O", 0.1754, 0.9601, 0.9002], ["Ti", 0.3922, 0.7232, 0.1411], ["O", 0.8075, 0.8876, 0.1322], ["O", 0.1176, 0.4825, 0.0693], ["Hf", 0.9347, 0.9841, 0.2158], ["O", 0.4373, 0.6057, 0.0033], ["O", 0.7177, 0.3767, 0.6221], ["O", 0.5479, 0.3081, 0.7597], ["O", 0.9534, 0.3007, 0.4662], ["O", 0.4842, 0.1237, 0.9298], ["O", 0.3112, 0.553, 0.1552], ["O", 0.6694, 0.6318, 0.4091], ["Hf", 0.5119, 0.7304, 0.8847], ["Ti", 0.8551, 0.189, 0.4139], ["Hf", 0.6699, 0.449, 0.4533], ["O", 0.7878, 0.0968, 0.274], ["O", 0.9237, 0.5387, 0.7466], ["O", 0.8454, 0.3933, 0.1015], ["O", 0.3588, 0.1659, 0.4224], ["O", 0.3505, 0.8088, 0.7501], ["O", 0.1706, 0.4584, 0.8148], ["O", 0.0679, 0.4224, 0.6086], ["O", 0.4794, 0.9349, 0.4458], ["O", 0.5588, 0.8913, 0.7906], ["O", 0.8482, 0.5084, 0.5055], ["Hf", 0.488, 0.47, 0.1515], ["Hf", 0.1714, 0.7642, 0.327], ["Hf", 0.2545, 0.5218, 0.9665], ["Ti", 0.0218, 0.0952, 0.9646], ["O", 0.6808, 0.8397, 0.309], ["O", 0.9007, 0.1404, 0.0774], ["O", 0.5344, 0.0889, 0.2485], ["O", 0.3488, 0.7129, 0.3391], ["O", 0.7631, 0.3214, 0.3315], ["O", 0.2362, 0.9665, 0.3435], ["Hf", 0.8215, 0.7272, 0.3635], ["Hf", 0.121, 0.2925, 0.7488], ["O", 0.1279, 0.5927, 0.3065], ["O", 0.5723, 0.2729, 0.4866], ["Hf", 0.4723, 0.1828, 0.1076], ["O", 0.6756, 0.6632, 0.9242], ["Ti", 0.3959, 0.017, 0.3298], ["Ti", 0.4287, 0.2574, 0.847], ["O", 0.8008, 0.8723, 0.8867], ["O", 0.3896, 0.8308, 0.0039], ["O", 0.4928, 0.1024, 0.6418], ["O", 0.0374, 0.6355, 0.5364]]}, "run_times": ["r²SCAN and HSE06 on the channel's crystal in our DFT code (4 atoms): 11 s on 16 vCPUs (Intel Xeon).", "melt, quench and vibrations of the glass with PET-MAD, 6 runs (102 atoms): 2,140 to 2,190 s each on 4 vCPUs (AMD EPYC).", "r²SCAN relaxation of the glass in our DFT code, 6 runs (102 atoms): 198 to 529 s each on 16 vCPUs (AMD EPYC, Intel Xeon).", "levels of the glass in our DFT code, once with HSE06 and twice with dielectric-dependent PBE0, 6 runs (102 atoms): 435 to 1,007 s each on 16 vCPUs (AMD EPYC, Intel Xeon).", "melt and quench of the insulator on the channel with PET-MAD, 10 runs (285 atoms): 723 to 2,767 s each on 16 vCPUs (AMD EPYC, Intel Xeon).", "r²SCAN relaxation of the stack in our DFT code, 10 runs (375 atoms): 566 to 1,362 s each on 16 vCPUs (AMD EPYC, Intel Xeon)."]}